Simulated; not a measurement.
{"series": "Bi adatoms on faces of W", "what_changes": "the face", "about": "These values are gathered from the members' own records, and the series may have further members that aren't given here. A pair of members is compared in the methods that have both. The methods disagree on it if two put it in opposite orders, each by more than any stated margin, and it's otherwise too close to tell if one is within that margin. Signs are counted likewise. A percentage is null where the mean size is within the margin. Agreement between methods doesn't show that they're right.", "quantities": [{"quantity": "barrier for hopping, in the easiest direction, in eV", "methods_and_checks": ["Plane-wave PAW in the DFT code. Sites and paths were searched on a learned potential that was corrected to each member's first method, and were converged in every semilocal one, while any hybrid's values are single points. A barrier for hopping is the highest saddle on the lowest route that was found from the adatom's lowest site to a copy of it, less that site's energy. On flat faces, mostly of metals, r²SCAN+rVV10's barriers have a median error of 26% against 87 measurements, which misses our mark of 20%."], "members": [{"member": "W(100)", "note": "Its own record lists a doubt.", "r²SCAN+rVV10": 0.959, "PBEsol": 0.96, "RPBE": 0.782}, {"member": "W(110)", "r²SCAN+rVV10": 0.573, "PBEsol": 0.555, "RPBE": 0.501}, {"member": "W(211)", "note": "Its own record lists a doubt.", "PBEsol": 0.331, "r²SCAN+rVV10": 0.355, "RPBE": 0.286}], "agreement": {"margin": 0.02, "all methods": {"on_each_member's_sign": {"agree": 3, "disagree": 0}, "on_each_pair's_order": {"agree": 3, "disagree": 0}}, "PBEsol against r²SCAN+rVV10": {"on_each_member's_sign": {"agree": 3, "disagree": 0}, "on_each_pair's_order": {"agree": 3, "disagree": 0}, "mean_difference": -0.0137, "mean_absolute_difference_as_percent_of_the_mean_size": 2.3, "mean_absolute_difference_in_changes_between_members_as_percent_of_their_mean_size": 4.1}, "RPBE against r²SCAN+rVV10": {"on_each_member's_sign": {"agree": 3, "disagree": 0}, "on_each_pair's_order": {"agree": 3, "disagree": 0}, "mean_difference": -0.106, "mean_absolute_difference_as_percent_of_the_mean_size": 16.9, "mean_absolute_difference_in_changes_between_members_as_percent_of_their_mean_size": 17.9}}}, {"quantity": "barrier for hopping, in any other direction, in eV", "methods_and_checks": ["Plane-wave PAW in the DFT code. Sites and paths were searched on a learned potential that was corrected to each member's first method, and were converged in every semilocal one, while any hybrid's values are single points. A barrier for hopping is the highest saddle on the lowest route that was found from the adatom's lowest site to a copy of it, less that site's energy. On flat faces, mostly of metals, r²SCAN+rVV10's barriers have a median error of 26% against 87 measurements, which misses our mark of 20%."], "members": [{"member": "W(100)", "note": "Its own record lists a doubt.", "r²SCAN+rVV10": 1.225, "PBEsol": 1.231, "RPBE": 0.994}, {"member": "W(211)", "note": "Its own record lists a doubt.", "PBEsol": 1.362, "r²SCAN+rVV10": 1.326, "RPBE": 1.112}], "agreement": {"margin": 0.02, "all methods": {"on_each_member's_sign": {"agree": 2, "disagree": 0}, "on_each_pair's_order": {"agree": 1, "disagree": 0}}, "PBEsol against r²SCAN+rVV10": {"on_each_member's_sign": {"agree": 2, "disagree": 0}, "on_each_pair's_order": {"agree": 1, "disagree": 0}, "mean_difference": 0.021, "mean_absolute_difference_as_percent_of_the_mean_size": 1.6, "mean_absolute_difference_in_changes_between_members_as_percent_of_their_mean_size": 29.7}, "RPBE against r²SCAN+rVV10": {"on_each_member's_sign": {"agree": 2, "disagree": 0}, "on_each_pair's_order": {"agree": 1, "disagree": 0}, "mean_difference": -0.223, "mean_absolute_difference_as_percent_of_the_mean_size": 17.4, "mean_absolute_difference_in_changes_between_members_as_percent_of_their_mean_size": 16.8}}}, {"quantity": "adsorption energy, in eV", "methods_and_checks": ["Plane-wave PAW in the DFT code. Sites and paths were searched on a learned potential that was corrected to each member's first method, and were converged in every semilocal one, while any hybrid's values are single points. An adsorption energy is from the clean slab and the free atom, and is negative where the atom binds. Against 26 measured adsorption energies of metal atoms, nearly all on metals, r²SCAN+rVV10's median error is 26% (0.53 eV; always guessing the measured median gives 15%), and it binds too strongly in 21. That misses our mark of 10%."], "members": [{"member": "W(100)", "note": "Its own record lists a doubt.", "r²SCAN+rVV10": -4.963, "PBEsol": -5.149, "RPBE": -4.16}, {"member": "W(110)", "r²SCAN+rVV10": -4.539, "PBEsol": -4.743, "RPBE": -3.869}, {"member": "W(211)", "note": "Its own record lists a doubt.", "PBEsol": -5.095, "r²SCAN+rVV10": -4.854, "RPBE": -4.101}], "agreement": {"margin": 0.02, "all methods": {"on_each_member's_sign": {"agree": 3, "disagree": 0}, "on_each_pair's_order": {"agree": 3, "disagree": 0}}, "PBEsol against r²SCAN+rVV10": {"on_each_member's_sign": {"agree": 3, "disagree": 0}, "on_each_pair's_order": {"agree": 3, "disagree": 0}, "mean_difference": -0.21, "mean_absolute_difference_as_percent_of_the_mean_size": 4.4, "mean_absolute_difference_in_changes_between_members_as_percent_of_their_mean_size": 13.0}, "RPBE against r²SCAN+rVV10": {"on_each_member's_sign": {"agree": 3, "disagree": 0}, "on_each_pair's_order": {"agree": 3, "disagree": 0}, "mean_difference": 0.742, "mean_absolute_difference_as_percent_of_the_mean_size": 15.5, "mean_absolute_difference_in_changes_between_members_as_percent_of_their_mean_size": 31.4}}}]}